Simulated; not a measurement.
{"formula": "Si3N4", "space_group": "P31c", "property": "a dopant's or impurity's charge states, levels and formation energy", "of": {"defect": "Zn on Si's site", "site": ["Si", "6c", 0.0863, 0.8328, 0.2922]}, "series": ["Guests on Si's site in Si3N4 (P31c)", "Zn on Si's site in different crystals"], "results": {"r²SCAN": {"method": {"name": "r²SCAN supercell at one k-point, searched from several starting structures in PBEsol, corrected for its size, and set against HSE06's band edges, with the energies of the states that are stable or nearly so from a larger supercell of 168 atoms", "program": "VASP 6.6.1 for the supercells and the alignment of the band edges, and our DFT code for the host's permittivities, gap in HSE06 and competing phases, with our own scripts for the search, the relaxations and the size correction", "known_error": "As it's run here, against 16 measured levels of s and p elements on a site (12 in Si or Ge), this method was 0.09 eV off on average, or 7% of the gap (34% at worst), where guessing mid-gap is 31% off. That passed our mark. It gave no value for 2 more. The tests of the method as it's run here weren't blind: the calculation, and our rules for which values count, were refined after results on those cases had been seen, though nothing was fitted to them. Localised holes have come out as much as 0.8 eV too deep, which for Zn in Ga₂O₃ was 108% of the measured depth. Formation energies were checked only for 8 interstitial 3d metals in Si, and were 0.43 eV (16%) from measured ones on average, and mostly too low.", "formation_energies": "They are VASP's, all lowered by 0.08 eV, which is our DFT code's difference from it on single points at a charge of −2, each with its own elements. That is because VASP's PAW files here are lighter."}, "values": {"host_band_gap_in_HSE06_eV": 6.13, "stable_charges": [0, -1, -2], "further_charges_may_be_stable": true, "transition_levels": [{"charges": "0/-1", "above_valence_band_eV": null, "below_conduction_band_eV": null}, {"charges": "-1/-2", "rests_on": "the carrier's orbital in the distorted cell without it, which avoids self-interaction", "above_valence_band_eV": 1.96, "below_conduction_band_eV": 4.17, "kind": "hole localised at the defect"}], "formation_energy_with_fermi_level_at_valence_band_top_eV": {"0": 5.11, "-1": 6.08, "-2": 8.05}, "formation_energy_with_fermi_level_in_mid_gap_eV": 1.92, "growth_for_these_energies": {"favours_the_defect": "most", "chemical_potentials_from_elements_at_0_K_eV": {"Zn": -0.2, "Si": -1.6}, "in_equilibrium_with": ["N₂ gas at 1000 K and 1 bar", "solid ZnSiN₂ from the Materials Project"]}, "unpaired_electrons": {"0": 2, "-1": 1, "-2": 0}, "capture_of_a_carrier": {"charge_before": -1, "captures": "electron", "zero_phonon_line_eV": 4.17, "relaxation_energy_eV": 0.77, "mean_phonon_energy_meV": 96, "huang_rhys_factor": 8.0, "classical_barrier_to_nonradiative_capture_eV": 3.77, "emission_peak_if_radiative_eV": 3.4, "emission_width_at_300_K_eV": 0.65}}, "bader_charges": {"method": "Bader's partition of r²SCAN's density in our DFT code, on VASP's structures and spins, in units of e. They are usually much smaller than formal charges.", "by_the_cell's_charge": {"0": {"guest": 1.23, "atom_that_it_replaces": 3.22, "nearest_neighbours": [{"element": "N", "count": 4, "mean_charge": -2.03, "in_the_perfect_crystal": -2.41}]}, "−2": {"guest": 1.19, "atom_that_it_replaces": 3.22, "nearest_neighbours": [{"element": "N", "count": 4, "mean_charge": -2.28, "in_the_perfect_crystal": -2.41}]}, "−4": {"guest": 1.18, "atom_that_it_replaces": 3.22, "nearest_neighbours": [{"element": "N", "count": 4, "mean_charge": -2.29, "in_the_perfect_crystal": -2.41}]}}}, "second_code": {"method": "Our DFT code repeated the stable states in r²SCAN as single points on VASP's structures and spins, with its own PAW files and its own energies of the elements. It then searched each for a lower electronic state, with the spin free and the atoms held. The structures, the band edges, any change in a larger supercell and any hydrogen-like estimate are taken from the first calculation, so those aren't checked. For a localised carrier only the closed shell at its structure was repeated, since its energy is taken from that.", "levels_above_valence_band": {"(−1/−2)": {"VASP_eV": 1.96, "dft_eV": 1.94, "difference_as_percent_of_the_gap": -0.3}}, "formation_energy_from_the_elements_in_mid_gap": {"VASP_eV": 3.4, "dft_eV": 3.32, "difference_as_percent": -2.4}, "search_by_charge": {"0": "It found no state more than 0.05 eV lower.", "−2": "It found no state more than 0.05 eV lower.", "−4": "It found no state more than 0.05 eV lower."}}}, "HSE06": {"method": {"name": "HSE06 supercell at one k-point, with the atoms relaxed from where r²SCAN left them after a search in PBEsol, and corrected for its size, with r²SCAN's changes of energy in a larger supercell of 168 atoms", "program": "Our DFT code, after the semilocal runs in VASP 6.6.1, with our own scripts for the search, the relaxations and the size correction", "known_error": "As it's run here, against 18 measured levels of s and p elements on a site (13 in Si or Ge), this method was 0.08 eV off on average, or 9% of the gap (36% at worst), and mostly too high, where guessing mid-gap is 32% off. That passed our mark. The tests of the method as it's run here weren't blind: the calculation, and our rules for which values count, were refined after results on those cases had been seen, though nothing was fitted to them. It usually binds a localised hole less deeply than the study in r²SCAN does."}, "values": {"host_band_gap_eV": 6.13, "stable_charges": null, "transition_levels": [{"charges": "0/-1", "above_valence_band_eV": 0.81, "below_conduction_band_eV": 5.33}, {"charges": "-1/-2", "above_valence_band_eV": 1.55, "below_conduction_band_eV": 4.58}, {"charges": "-2/-4", "above_valence_band_eV": null, "below_conduction_band_eV": null}], "capture_of_a_carrier": {"charge_before": -1, "captures": "electron", "zero_phonon_line_eV": 4.58, "relaxation_energy_eV": 0.84, "mean_phonon_energy_meV": 94, "huang_rhys_factor": 9.0, "classical_barrier_to_nonradiative_capture_eV": 4.17, "emission_peak_if_radiative_eV": 3.74, "emission_width_at_300_K_eV": 0.68}}}, "DD-RSH-CAM": {"method": {"name": "DD-RSH-CAM supercell at one k-point, with the atoms relaxed from where r²SCAN left them after a search in PBEsol, and corrected for its size, with r²SCAN's changes of energy in a larger supercell of 168 atoms", "program": "Our DFT code, after the semilocal runs in VASP 6.6.1, with our own scripts for the search, the relaxations and the size correction", "known_error": "As it's run here, against 16 measured levels of s and p elements on a site (13 in Si or Ge), this method was 0.10 eV off on average, or 10% of the gap (42% at worst), and mostly too high, where guessing mid-gap is 31% off. That passed our mark. It gave no value for 2 more. The tests of the method as it's run here weren't blind: the calculation, and our rules for which values count, were refined after results on those cases had been seen, though nothing was fitted to them. Localised holes have come out over 1 eV too deep, which for Li in MgO is over 150% of the measured depth."}, "values": {"host_band_gap_eV": 7.26, "stable_charges": null, "transition_levels": [{"charges": "0/-1", "above_valence_band_eV": 1.51, "below_conduction_band_eV": 5.75}, {"charges": "-1/-2", "above_valence_band_eV": 2.27, "below_conduction_band_eV": 4.99}, {"charges": "-2/-4", "above_valence_band_eV": null, "below_conduction_band_eV": null}], "capture_of_a_carrier": {"charge_before": -1, "captures": "electron", "zero_phonon_line_eV": 4.99, "relaxation_energy_eV": 0.94, "mean_phonon_energy_meV": 93, "huang_rhys_factor": 10.2, "classical_barrier_to_nonradiative_capture_eV": 4.34, "emission_peak_if_radiative_eV": 4.05, "emission_width_at_300_K_eV": 0.72}}}}, "agreement": "This defect has no settled list of stable charges in HSE06 or DD-RSH-CAM, so the functionals aren't compared on those, or on whether it has donor or acceptor levels. Of the levels that can be compared, (0/−1) differs most: HSE06 and DD-RSH-CAM put it 13% and 21% of the way up their gaps, and differ by 8% of the gap. Levels that aren't settled in r²SCAN, HSE06 and DD-RSH-CAM are left out of this comparison, and may differ more. These results aren't independent: the hybrids start from r²SCAN's structures and spins, or from each other's, and try no other charge, and r²SCAN takes HSE06's band edges.", "formation_energy_from_the_elements_in_mid_gap": {"about": "The guest comes from its element at 0 K, and any atom that it replaces returns to its own, so no compound limits their chemical potentials. The Fermi level is in the middle of HSE06's gap, and each method has its own lowest charge there. The elements have r²SCAN's structures and magnetic orders in each method, but for weak moments and moves worth under 0.05 eV, and any change that r²SCAN found in a larger supercell is added in each. Unless it's noted otherwise, the r²SCAN and rev-vdW-DF2 values are VASP's, shifted by our DFT code's difference from it on single points in r²SCAN. The HSE06 value comes from the same code and supercells as its levels, with no dispersion forces. The rev-vdW-DF2 value comes from single points in VASP on r²SCAN's structures and spins, at each charge within 0.5 eV of the lowest in r²SCAN. HSE06's and rev-vdW-DF2's formation energies haven't been checked against measurements.", "r²SCAN": {"program": "VASP, shifted towards our DFT code", "charge": -2, "energy_eV": 3.32}, "HSE06": {"program": "our DFT code", "charge": -2, "energy_eV": 3.25, "by_charge_with_fermi_level_at_valence_band_top_eV": {"0": 7.03, "−1": 7.83, "−2": 9.38}}, "rev-vdW-DF2": {"program": "VASP, shifted towards our DFT code", "charge": -2, "energy_eV": 3.24}, "agreement": {"on_the_sign": "they agree", "spread_eV": 0.08, "spread_as_percent_of_the_mean_size": 2}}, "explaining_quantities": {"about": "These are for the first supercell, and the charges that came out stable, except those whose energy is only an estimate. Each functional relaxes from the last one's structure, and stops once it's predicted to gain under 8 meV more (16 in r²SCAN, after its first step), so distances may be a few hundredths of an Å off its own minimum, or still the last one's. One k-point can split bonds that should be equal, by as much as 6% for a soft centre in a narrow gap, and so a splitting of that size doesn't show a real distortion. A guest's move off its site may be false too. Orbitals are Kohn–Sham ones at the supercell's one k-point, which misses the band edges, and count from that functional's own valence-band top with no correction for the cell's charge, so they aren't transition levels. The nearest atoms needn't all be bonded.", "host_band_edges_on_r²SCAN's_structure_with_the_mean_potentials_aligned": {"r²SCAN": {"valence_band_top_eV": 0.0, "conduction_band_bottom_eV": 5.33}, "HSE06": {"valence_band_top_eV": -0.71, "conduction_band_bottom_eV": 5.42}}, "host_static_permittivity_in_r²SCAN_principal_values": [7.6, 7.8, 7.8], "r²SCAN": {"moments_and_shares": "within VASP's atomic spheres", "nearest_atoms_of_the_replaced_atom_Å": {"N": [1.72, 1.73, 1.74, 1.74]}, "by_charge": {"0": {"nearest_atoms_Å": {"N": [1.88, 1.92, 1.92, 1.93]}, "guest_off_its_site_Å": 0.02, "largest_move_of_a_host_atom_Å": 0.2, "the_cell's_moment_μB": 2, "moment_on_the_guest_μB": 0.07, "highest_filled_orbital": {"eV": -0.09, "percent_on_the_guest": 10}, "lowest_empty_orbital": {"eV": 0.2, "percent_on_the_guest": 12}}, "-1": {"nearest_atoms_Å": {"N": [1.89, 1.91, 1.93, 1.94]}, "guest_off_its_site_Å": 0.04, "largest_move_of_a_host_atom_Å": 0.21, "percent_of_the_trapped_carrier_on_the_guest": 5}, "-2": {"nearest_atoms_Å": {"N": [1.92, 1.92, 1.93, 1.95]}, "guest_off_its_site_Å": 0.04, "largest_move_of_a_host_atom_Å": 0.22, "the_cell's_moment_μB": 0, "highest_filled_orbital": {"eV": 0.51, "percent_on_the_guest": 8}, "lowest_empty_orbital": {"eV": 5.7, "percent_on_the_guest": 0}}, "-4": {"is_settled": false, "nearest_atoms_Å": {"N": [1.92, 1.92, 1.93, 1.95]}, "guest_off_its_site_Å": 0.05, "largest_move_of_a_host_atom_Å": 0.66, "the_cell's_moment_μB": 0, "highest_filled_orbital": {"eV": 2.31, "percent_on_the_guest": 0}, "lowest_empty_orbital": {"eV": 5.54, "percent_on_the_guest": 0}}}}, "HSE06": {"moments_and_shares": "Hirshfeld's and Voronoi's, in our DFT code", "nearest_atoms_of_the_replaced_atom_Å": {"N": [1.72, 1.73, 1.74, 1.74]}, "by_charge": {"0": {"is_settled": false, "nearest_atoms_Å": {"N": [1.88, 1.91, 1.93, 1.97]}, "guest_off_its_site_Å": 0.03, "largest_move_of_a_host_atom_Å": 0.22, "the_cell's_moment_μB": 2, "moment_on_the_guest_μB": 0.06, "highest_filled_orbital": {"eV": -0.04, "percent_on_the_guest": 3}, "lowest_empty_orbital": {"eV": 1.26, "percent_on_the_guest": 4}}, "-1": {"is_settled": false, "nearest_atoms_Å": {"N": [1.89, 1.91, 1.93, 1.96]}, "guest_off_its_site_Å": 0.05, "largest_move_of_a_host_atom_Å": 0.21, "the_cell's_moment_μB": 1, "moment_on_the_guest_μB": 0.02, "highest_filled_orbital": {"eV": 0.24, "percent_on_the_guest": 5}, "lowest_empty_orbital": {"eV": 1.67, "percent_on_the_guest": 2}}, "-2": {"is_settled": false, "nearest_atoms_Å": {"N": [1.92, 1.92, 1.93, 1.95]}, "guest_off_its_site_Å": 0.04, "largest_move_of_a_host_atom_Å": 0.22, "the_cell's_moment_μB": 0, "highest_filled_orbital": {"eV": 0.45, "percent_on_the_guest": 3}, "lowest_empty_orbital": {"eV": 6.5, "percent_on_the_guest": 0}}, "-4": {"is_settled": false, "nearest_atoms_Å": {"N": [1.92, 1.91, 1.93, 1.94]}, "guest_off_its_site_Å": 0.05, "largest_move_of_a_host_atom_Å": 0.7, "the_cell's_moment_μB": 0, "highest_filled_orbital": {"eV": 2.31, "percent_on_the_guest": 0}, "lowest_empty_orbital": {"eV": 6.33, "percent_on_the_guest": 0}}}}, "DD-RSH-CAM": {"moments_and_shares": "Hirshfeld's and Voronoi's, in our DFT code", "nearest_atoms_of_the_replaced_atom_Å": {"N": [1.72, 1.73, 1.74, 1.74]}, "by_charge": {"0": {"is_settled": false, "nearest_atoms_Å": {"N": [1.89, 1.91, 1.94, 1.99]}, "guest_off_its_site_Å": 0.04, "largest_move_of_a_host_atom_Å": 0.22, "the_cell's_moment_μB": 2, "moment_on_the_guest_μB": 0.04, "highest_filled_orbital": {"eV": -0.06, "percent_on_the_guest": 2}, "lowest_empty_orbital": {"eV": 2.73, "percent_on_the_guest": 3}}, "-1": {"is_settled": false, "nearest_atoms_Å": {"N": [1.9, 1.92, 1.94, 1.99]}, "guest_off_its_site_Å": 0.07, "largest_move_of_a_host_atom_Å": 0.23, "the_cell's_moment_μB": 1, "moment_on_the_guest_μB": 0.01, "highest_filled_orbital": {"eV": 0.19, "percent_on_the_guest": 3}, "lowest_empty_orbital": {"eV": 3.14, "percent_on_the_guest": 1}}, "-2": {"is_settled": false, "nearest_atoms_Å": {"N": [1.93, 1.93, 1.94, 1.96]}, "guest_off_its_site_Å": 0.04, "largest_move_of_a_host_atom_Å": 0.23, "the_cell's_moment_μB": 0, "highest_filled_orbital": {"eV": 0.43, "percent_on_the_guest": 1}, "lowest_empty_orbital": {"eV": 7.63, "percent_on_the_guest": 0}}, "-4": {"is_settled": false, "nearest_atoms_Å": {"N": [1.92, 1.93, 1.95, 1.96]}, "guest_off_its_site_Å": 0.05, "largest_move_of_a_host_atom_Å": 0.71, "the_cell's_moment_μB": 0, "highest_filled_orbital": {"eV": 2.45, "percent_on_the_guest": 0}, "lowest_empty_orbital": {"eV": 7.44, "percent_on_the_guest": 0}}}}}, "structure": {"host": {"relaxed_in": "r²SCAN", "relaxed_by": "our DFT code", "cell": {"a": 7.753, "c": 5.62}, "sites": [["Si", "6c", 0.082, 0.5124, 0], ["Si", "6c", 0.0863, 0.8328, 0.2922], ["N", "2a", 0, 0, 0.2929], ["N", "2b", "1/3", "2/3", 0.9444], ["N", "6c", 0.0034, 0.6852, 0.0387], ["N", "6c", 0.0456, 0.3902, 0.2727]], "starting_structure": "a calculated one from the Materials Project"}, "defect_in_r²SCAN": {"supercell_vectors_Å": [[3.876, -6.714, 5.62], [-7.753, 0.0, 5.62], [-3.876, -6.714, -5.62]], "the_16_nearest_atoms_from_the_guest_by_charge_Å": {"0": [["N", -0.07, -1.1, 1.52], ["N", 1.66, 0.95, -0.17], ["N", -0.13, -1.14, -1.54], ["N", -1.48, 1.24, -0.01], ["Si", 2.37, 0.58, -1.67], ["Si", 0.26, -2.72, 1.18], ["Si", 1.2, -2.17, -1.66], ["Si", -1.02, -0.61, 2.81], ["Si", -1.02, -0.62, -2.85], ["Si", -3.04, 0.53, -0.01], ["Si", -1.05, 2.91, -0.01], ["Si", 2.38, 1.68, 1.16], ["N", -1.32, 1.12, 2.71], ["N", -1.33, 1.1, -2.75], ["N", -3.04, -1.2, -0.13], ["N", 1.39, -2.99, -0.12]], "-1": [["N", -0.08, -1.11, 1.53], ["N", 1.65, 0.95, -0.17], ["N", -0.18, -1.18, -1.52], ["N", -1.49, 1.24, -0.02], ["Si", 2.33, 0.59, -1.64], ["Si", 1.15, -2.16, -1.65], ["Si", 0.23, -2.7, 1.18], ["Si", -1.03, -0.62, 2.79], ["Si", -1.03, -0.63, -2.81], ["Si", -1.07, 2.91, -0.02], ["Si", -3.06, 0.53, -0.02], ["Si", 2.35, 1.7, 1.13], ["N", -1.34, 1.12, 2.69], ["N", -1.35, 1.1, -2.73], ["N", -3.07, -1.2, -0.13], ["N", 1.37, -3.0, -0.12]], "-2": [["N", -0.03, -1.14, 1.55], ["N", -1.48, 1.23, -0.01], ["N", 1.7, 0.89, -0.16], ["N", -0.14, -1.2, -1.53], ["Si", 2.38, 0.56, -1.64], ["Si", 1.19, -2.18, -1.65], ["Si", 0.28, -2.73, 1.19], ["Si", -1.04, 2.81, -0.02], ["Si", -2.97, 0.53, -0.02], ["Si", -0.98, -0.64, 2.81], ["Si", -0.99, -0.65, -2.83], ["Si", 2.39, 1.66, 1.13], ["N", -1.28, 1.08, 2.79], ["N", -3.03, -1.22, -0.13], ["N", -1.3, 1.06, -2.83], ["N", 1.42, -3.03, -0.12]], "-4, not settled": [["N", -1.49, 1.21, -0.01], ["N", -0.03, -1.15, 1.53], ["N", 1.7, 0.9, -0.19], ["N", -0.13, -1.18, -1.54], ["Si", 2.38, 0.57, -1.66], ["Si", 1.2, -2.16, -1.68], ["Si", 0.3, -2.75, 1.16], ["Si", -1.07, 2.8, -0.02], ["Si", -2.98, 0.52, -0.06], ["Si", -0.98, -0.65, 2.8], ["Si", -0.99, -0.66, -2.85], ["Si", 2.38, 1.67, 1.11], ["N", -1.3, 1.06, 2.78], ["N", -3.02, -1.23, -0.15], ["N", -1.29, 1.04, -2.85], ["N", 1.44, -3.0, -0.15]]}}}, "notes": {"on all the methods": ["Charges from 0 to −4 were calculated, in a supercell of 84 atoms whose images lie 9.6 Å apart. There, at one mean-value k-point, away from Γ, VASP relaxed 98 defect structures with PBEsol, and then, with r²SCAN, the best at each charge that the defect held. A relaxation stops, often at its first step in the second functional, once it is predicted to gain under 4 meV more in the first or 8 meV in the second (16 after its first step), and that gain is counted. One that runs out of steps may have up to 50 meV left. The size correction (after Kumagai and Oba) uses a static permittivity of 7.6 to 7.8 by axis. Of the structures in PBEsol, 36 began from random distortions on the reported site, at charges of 0, −1, −2, −3 and −4, and eight of these came to no usable end. Where PBEsol left other forms near the best there, the lowest few were relaxed in r²SCAN too. That stage found no clearly lower state that is counted. Each of two sites of Si had its own search through the charges. The numbers here are for the site Si2, on which the defect costs least in PBEsol at a charge of −2.", "The levels on the other site are only for information, and are from r²SCAN's energies in the first supercell, counted from HSE06's valence-band top. On Si1 it costs 0.17 eV more in mid-gap, and has (0/−1) unsettled at 1.14 eV; (−1/−2) at 2.06 eV.", "Only the nearest neighbours are listed, so longer bonds may be left out.", "An element's sites are numbered in the order in which the structure lists them.", "Every value leaves out spin–orbit coupling, which in r²SCAN hardly changes the host's gap.", "The host was relaxed with its symmetry kept. On a coarser k-mesh that both codes took, VASP's gap with the supercell's PAW files differs from our DFT code's in HSE06 by +0.006 eV (+0.1%), and in DD-RSH-CAM by +0.043 eV (+0.6%). The conduction-band bottom is set by our DFT code's gap, so depths below it from VASP's cells would change by as much against VASP's own.", "DD-RSH-CAM's share of exact exchange comes from the electronic permittivity in r²SCAN, and wasn't made self-consistent. Fitted to the screening in the random-phase approximation on r²SCAN's bands, its inverse range is 1.46 Å⁻¹.", "The search can still miss a lower structure. In 91 settled defects of a random sample, twelve further random starting structures at each charge that they held lowered the least energy at some Fermi level by over 0.1 eV in 11, in r²SCAN's first supercell. The median of those falls was 0.4 eV (17% of the gap), and the largest 1.9 eV. Counting unstable charges too, 27 of 424 states fell by over 0.1 eV. This record's values include no such further random structures.", "To scale any error here, 0.1 eV is 1.6% of this crystal's gap in HSE06. The tests and other runs of ours that the methods' notes cite mostly used earlier builds of the programs."], "on r²SCAN": ["Aligned by the mean electrostatic potential, HSE06's valence-band top lies 0.71 eV below r²SCAN's, and its conduction-band bottom 0.09 eV above r²SCAN's, whose gap is 5.33 eV with the supercell's settings. Unless it is said below, a deep level stays put while those edges move, so its depth changes by that edge's shift.", "With r²SCAN, VASP also relaxed the states that are stable or nearly so in a larger supercell, of 168 atoms whose images lie 13.4 Å apart, and corrected them likewise. That changed their energies by +0.03 eV at 0, 0.00 eV at −1, 0.00 eV at −1 with the hole trapped, −0.02 eV at −2, +0.10 eV at −3 and +0.03 eV at −4. The results include those changes, while the structures and the relaxation that follows a capture are the first cell's. Any other charge takes the change of the nearest one that was repeated without a trapped carrier. Counting from the valence-band top, the first cell alone gave (0/−1) unsettled at 1.00 eV; (−1/−2) at 1.98 eV; (−2/−4) at 5.98 eV. Not all of that is settled.", "The level (0/−1) isn't settled, since if the localised hole comes out too deep, it comes out too near the valence band. The crossing (0/−2) doesn't depend on that, and lies 1.47 eV above the valence-band top. At the level (−1/−2) the hole is localised on a single N (one with 2 Si and 1 Zn neighbours). Its energy is taken from the orbital that it empties, in the distorted cell with that orbital filled, since r²SCAN would spread it out, and moves with the valence-band top from r²SCAN to HSE06.", "At a charge of −2, it has 4 N at 1.92 to 1.95 Å, where Si had 4 N at 1.73 Å. At a charge of 0, with two unpaired electrons and 42% of the atoms' spin on two N, it has 4 N at 1.88 to 1.93 Å, where Si had 4 N at 1.73 Å. At a charge of −4, it has 4 N at 1.92 to 1.95 Å, where Si had 4 N at 1.73 Å. At a charge of −1 the defect has the localised hole. 60% of its orbital is on one N, with 19% in all on two more N nearby. The first N's 2 bonds to Si, of 1.65 Å, lengthen by 0.08 Å, and its bond to Zn, of 1.92 Å, lengthens by 0.02 Å.", "At a charge of −1 the defect can capture an electron from the conduction-band bottom, which frees 4.17 eV. The atoms then move, by 1.0 amu^½ Å in mass-weighted distance, and give 0.77 eV to phonons, so the emission peaks at 3.40 eV. Of that relaxation, 0.24 eV is the correction for the cell's size, mostly for the ions' polarisation beyond it. The motion and its forces are only those within the cell. By the forces that set off that motion, the phonons' mean energy is 96 meV, and so the Huang–Rhys factor is 8.0. That makes the band 0.64 eV wide at half its height in the cold, and 0.65 eV at 300 K. The two states' parabolas cross 3.8 eV up, which is the classical barrier to capture without light. Any error in HSE06's gap passes into these energies. Stiff modes rule the phonons' mean energy, so the Huang–Rhys factor is a lower bound. The electron is taken from its band's edge, though by this method it first traps itself in this crystal, by 0.35 eV, which would lower the zero-phonon line by as much. In our tests of an earlier version of this method in GaN, emission peaks were 0.15 to 0.9 eV too low, or 4 to 26% of its gap.", "No run was made at a positive charge, since the search stops where PBEsol shows no level of the defect's own for more holes, so such a state isn't ruled out.", "At a charge of −4, but for the move of the conduction-band bottom to HSE06's, electrons are bound hardly more deeply than in the perfect crystal, if at all, and may lie on the host. So that charge isn't counted. By this method a hole also traps itself in the perfect crystal, by perhaps 0.29 eV, so no more than the rest of its depth binds it to the defect. Whether a charge more negative than −2 is stable isn't known, since that turns on an energy that this method can't give.", "These numbers aren't settled, and are only for information. With the Fermi level at the valence-band top, the formation energy came out at 14.64 eV at a charge of −3 and 20.04 eV at −4. Counted from the valence-band top, the runs put the level (0/−1) at 0.97 eV and the level (−2/−4) at 6.00 eV.", "N₂ is taken as no richer than at 1000 K and 1 bar, and all else is at 0 K. With the Fermi level less than 2.11 eV below the conduction-band bottom its energy is below zero, so it would form until it had pushed the Fermi level back.", "The charge −1 may not be stable, since its hole moves with a band edge that may lie far beyond HSE06's. HSE06 often makes so wide a gap too narrow, by a few tenths of an eV or, in the widest, by over 2 eV, so levels may lie further from one edge or both than is given, and one just inside the true gap may be missed. The edges' error also passes into the formation energies of charged states, and of those with a shallow or localised carrier.", "The chemical potentials rest on energies at 0 K in r²SCAN, by our DFT code, of the elements, the host and any competing phases, each relaxed within its symmetry and searched for lower magnetic states in small cells. Those phases were picked from lists of known and predicted crystals by earlier calculations and learned potentials' estimates, so one may have been missed. Unmeasured cells that seem to be only the host with a little of the guest weren't counted."], "on HSE06": ["Our DFT code then relaxed the perfect cell and six of the defect's structures in HSE06, on the same lattice. The perfect cell's atoms moved by up to 0.01 Å, which gained 0.01 eV, and the defect's structures were given the same moves beforehand. The valence-band top and the gap of 6.13 eV are HSE06's by our DFT code for the crystal's own cell, whose atoms were relaxed likewise, but on a k-mesh and with its symmetry kept. That hardly changed the gap.", "The study in r²SCAN has these doubts. At a charge of −4, but for the move of the conduction-band bottom to HSE06's, electrons are bound hardly more deeply than in the perfect crystal, if at all, and may lie on the host. So that charge isn't counted. By this method a hole also traps itself in the perfect crystal, by perhaps 0.29 eV, so no more than the rest of its depth binds it to the defect. Whether a charge more negative than −2 is stable isn't known, since that turns on an energy that this method can't give. The hybrid started only from its structures, so a level beside a charge of −4 isn't settled here either.", "At each structure's end our DFT code searched for a lower electronic state, with the net spin free. The atoms were held in that search, so it can miss a state that is lower only once they have moved. For the states that count it found none more than 0.03 eV lower.", "With r²SCAN, VASP also relaxed the states that are stable or nearly so in a larger supercell, of 168 atoms whose images lie 13.4 Å apart, and corrected them likewise. That changed their energies by +0.03 eV at 0, 0.00 eV at −1, −0.02 eV at −2, +0.10 eV at −3 and +0.03 eV at −4. HSE06 wasn't run in that cell, and its energies at those charges are given the same changes. Any other charge takes the change of the nearest one that was repeated without a trapped carrier. Where its own hole is spread and not trapped, that state takes the change of the one without it.", "As the Fermi level rises through the gap, the defect's charge seems to go from 0 to −1, then −2, then −4. (0/−1) lies 0.81 eV above the valence-band top and 5.33 eV below the conduction-band bottom. (−1/−2) lies 1.55 eV above the valence-band top and 4.58 eV below the conduction-band bottom. (−2/−4) isn't settled, and came out 5.87 eV above the valence-band top and 0.26 eV below the conduction-band bottom. It takes more than one electron at once (negative U), and there the charge −3 lies 0.68 eV higher. No positive state was found to be stable in the gap.", "Counting from the valence-band top, the study from r²SCAN's energies, in the same gap, has (0/−1) unsettled at 0.97 eV; (−1/−2) at 1.96 eV; (−2/−4) at 6.00 eV. That study's energy at a charge of −1 isn't plain r²SCAN's, whose self-interaction tends to spread a carrier. The trapped hole's energy is taken from its orbital, as calculated in the same structure without that carrier. Not all of that study's levels are settled.", "At a charge of −2, it has 4 N at 1.92 to 1.95 Å, where Si had 4 N at 1.73 Å. At a charge of −1, with one unpaired electron and 58% of the atoms' spin on one N, it has 4 N at 1.89 to 1.96 Å, where Si had 4 N at 1.73 Å. At a charge of 0, with two unpaired electrons and 61% of the atoms' spin on two N, it has 4 N at 1.88 to 1.97 Å, where Si had 4 N at 1.73 Å. At a charge of −4, it has 4 N at 1.91 to 1.94 Å, where Si had 4 N at 1.73 Å, and one Si atom has moved 0.7 Å off its site.", "The defect's own relaxation in HSE06 gained 0.13 eV at 0, 0.01 eV at −1, 0.00 eV at −2, 0.01 eV at −3 and 0.03 eV at −4. With self-interaction taken out, the study in r²SCAN traps a hole 1.96 eV from the valence-band top, at a charge of −1. Methods can differ by half an eV or more on such a carrier, even on one structure.", "At a charge of −1 the defect can capture an electron from the conduction-band bottom, which frees 4.58 eV. The atoms then move, by 1.1 amu^½ Å in mass-weighted distance, and give 0.84 eV to phonons, so the emission peaks at 3.74 eV. Of that relaxation, 0.24 eV is the correction for the cell's size, mostly for the ions' polarisation beyond it. The motion and its forces are only those within the cell. By the forces that set off that motion, the phonons' mean energy is 94 meV, and so the Huang–Rhys factor is 9.0. That makes the band 0.66 eV wide at half its height in the cold, and 0.68 eV at 300 K. The two states' parabolas cross 4.2 eV up, which is the classical barrier to capture without light. Any error in HSE06's gap passes into these energies. Stiff modes rule the phonons' mean energy, so the Huang–Rhys factor is a lower bound. This hybrid's light, as it's calculated here, wasn't checked against measurement.", "No run was made at a positive charge, since the search stops where PBEsol shows no level of the defect's own for more holes, so such a state isn't ruled out. That near the conduction-band bottom, and at so high a charge, (−2/−4) may not lie in the gap at all, given the error of the correction for the cell's size.", "HSE06 often makes so wide a gap too narrow, by a few tenths of an eV or, in the widest, by over 2 eV, so levels may lie further from one edge or both than is given, and one just inside the true gap may be missed.", "The search can miss holes that are trapped on separate anions, and the hybrid was given a further start for them only where its notes say so, on one choice of atoms. So a state with several holes may lie lower than any here, by some tenths of an eV or more, which would move or add levels on the valence band's side."], "on DD-RSH-CAM": ["Our DFT code then relaxed the perfect cell and six of the defect's structures in DD-RSH-CAM, on the same lattice. The perfect cell's atoms moved by up to 0.02 Å, which gained 0.04 eV, and the defect's structures were given the same moves beforehand. The valence-band top and the gap of 7.26 eV are DD-RSH-CAM's by our DFT code for the crystal's own cell, whose atoms were relaxed likewise, but on a k-mesh and with its symmetry kept. That widened the gap by 0.02 eV. DD-RSH-CAM's share of exact exchange falls from 100% at short range to 25% at long range, which is the inverse of the crystal's electronic permittivity, and is half way between at 0.3 Å.", "The study in r²SCAN has these doubts. At a charge of −4, but for the move of the conduction-band bottom to HSE06's, electrons are bound hardly more deeply than in the perfect crystal, if at all, and may lie on the host. So that charge isn't counted. By this method a hole also traps itself in the perfect crystal, by perhaps 0.29 eV, so no more than the rest of its depth binds it to the defect. Whether a charge more negative than −2 is stable isn't known, since that turns on an energy that this method can't give. The hybrid started only from its structures, so a level beside a charge of −4 isn't settled here either.", "At each structure's end our DFT code searched for a lower electronic state, with the net spin free. The atoms were held in that search, so it can miss a state that is lower only once they have moved. For the states that count it found none more than 0.03 eV lower.", "With r²SCAN, VASP also relaxed the states that are stable or nearly so in a larger supercell, of 168 atoms whose images lie 13.4 Å apart, and corrected them likewise. That changed their energies by +0.03 eV at 0, 0.00 eV at −1, −0.02 eV at −2, +0.10 eV at −3 and +0.03 eV at −4. DD-RSH-CAM wasn't run in that cell, and its energies at those charges are given the same changes. Any other charge takes the change of the nearest one that was repeated without a trapped carrier. Where its own hole is spread and not trapped, that state takes the change of the one without it.", "As the Fermi level rises through the gap, the defect's charge seems to go from 0 to −1, then −2, then −4. (0/−1) lies 1.51 eV above the valence-band top and 5.75 eV below the conduction-band bottom. (−1/−2) lies 2.27 eV above the valence-band top and 4.99 eV below the conduction-band bottom. (−2/−4) isn't settled, and came out 6.59 eV above the valence-band top and 0.67 eV below the conduction-band bottom. It takes more than one electron at once (negative U), and there the charge −3 lies 0.69 eV higher. No positive state was found to be stable in the gap.", "Counting from the valence-band top, the study from r²SCAN's energies, in HSE06's gap of 6.1 eV, has (0/−1) unsettled at 0.97 eV; (−1/−2) at 1.96 eV; (−2/−4) at 6.00 eV. That puts (−1/−2) 4.17 eV and (−2/−4) 0.14 eV below HSE06's conduction-band bottom. That study's energy at a charge of −1 isn't plain r²SCAN's, whose self-interaction tends to spread a carrier. The trapped hole's energy is taken from its orbital, as calculated in the same structure without that carrier. Not all of that study's levels are settled.", "At a charge of −2, it has 4 N at 1.93 to 1.96 Å, where Si had 4 N at 1.73 Å. At a charge of −1, with one unpaired electron and 65% of the atoms' spin on one N, it has 4 N at 1.90 to 1.99 Å, where Si had 4 N at 1.73 Å. At a charge of 0, with two unpaired electrons and 69% of the atoms' spin on two N, it has 4 N at 1.89 to 1.99 Å, where Si had 4 N at 1.73 Å. At a charge of −4, it has 4 N at 1.92 to 1.96 Å, where Si had 4 N at 1.73 Å, and one Si atom has moved 0.7 Å off its site.", "The defect's own relaxation in DD-RSH-CAM gained 0.32 eV at 0, 0.03 eV at −1, 0.01 eV at −2, 0.02 eV at −3 and 0.05 eV at −4. With self-interaction taken out, the study in r²SCAN traps a hole 1.96 eV from the valence-band top, at a charge of −1. Methods can differ by half an eV or more on such a carrier, even on one structure.", "At a charge of −1 the defect can capture an electron from the conduction-band bottom, which frees 4.99 eV. The atoms then move, by 1.2 amu^½ Å in mass-weighted distance, and give 0.94 eV to phonons, so the emission peaks at 4.05 eV. Of that relaxation, 0.24 eV is the correction for the cell's size, mostly for the ions' polarisation beyond it. The motion and its forces are only those within the cell. By the forces that set off that motion, the phonons' mean energy is 93 meV, and so the Huang–Rhys factor is 10. That makes the band 0.70 eV wide at half its height in the cold, and 0.72 eV at 300 K. The two states' parabolas cross 4.3 eV up, which is the classical barrier to capture without light. Any error in DD-RSH-CAM's gap passes into these energies. Stiff modes rule the phonons' mean energy, so the Huang–Rhys factor is a lower bound. This hybrid's light, as it's calculated here, wasn't checked against measurement.", "No run was made at a positive charge, since the search stops where PBEsol shows no level of the defect's own for more holes, so such a state isn't ruled out.", "The search can miss holes that are trapped on separate anions, and the hybrid was given a further start for them only where its notes say so, on one choice of atoms. So a state with several holes may lie lower than any here, by some tenths of an eV or more, which would move or add levels on the valence band's side."]}, "run_times": ["HSE06 single point, with a search for lower states, in our DFT code, 2 runs (84 atoms): 182 to 194 s each on 8 vCPUs (AMD EPYC, Intel Xeon).", "HSE06 relaxation, with a search for lower states, in our DFT code, 7 runs (84 atoms): 106 to 2,188 s each on 8 vCPUs (AMD EPYC, Intel Xeon).", "HSE06 band edges of the host in our DFT code (28 atoms): 16 s on 16 vCPUs (AMD EPYC).", "HSE06 relaxation of the host's own cell in our DFT code (28 atoms): 45 s on 8 vCPUs (AMD EPYC).", "HSE06 band edges of the host in our DFT code (28 atoms): 135 s on 8 vCPUs (Intel Xeon).", "DD-RSH-CAM single point, with a search for lower states, in our DFT code, 2 runs (84 atoms): 145 to 237 s each on 8 vCPUs (AMD EPYC).", "DD-RSH-CAM relaxation, with a search for lower states, in our DFT code, 7 runs (84 atoms): 117 to 1,871 s each on 8 vCPUs (AMD EPYC, Intel Xeon).", "DD-RSH-CAM band edges of the host in our DFT code (28 atoms): 34 s on 16 vCPUs (AMD EPYC).", "DD-RSH-CAM relaxation of the host's own cell in our DFT code (28 atoms): 90 s on 8 vCPUs (AMD EPYC).", "DD-RSH-CAM band edges of the host in our DFT code (28 atoms): 92 s on 8 vCPUs (AMD EPYC).", "HSE06 single point of a reference in our DFT code, 2 runs (2 atoms): 13 to 49 s each on 8 vCPUs (AMD EPYC).", "r²SCAN single point, with a search for lower states, in our DFT code, 5 runs (84 atoms): 33 to 196 s each on 8 vCPUs (AMD EPYC, Intel Xeon).", "r²SCAN single point of a reference in our DFT code, 2 runs (2 atoms): 3 to 8 s each on 8 vCPUs (AMD EPYC)."]}